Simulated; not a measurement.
{"formula": "Te4O9", "space_group": "R-3", "property": "point defect", "of": {"defect": "O vacancy", "site": ["O", "18f", 0.0187, 0.1736, 0.2593]}, "method": {"name": "HSE06 supercell at one k-point, with the atoms held where r²SCAN+rVV10 left them after a search in PBEsol, and corrected for its size", "program": "VASP 6.6.1, with our DFT code for the band gap and the permittivities, and pydefect 0.10.1 for the correction", "known_error": "Seven anion vacancies' levels were 0.5 eV from measured ones on average."}, "notes": ["Charges from +2 to −2 were calculated, in a supercell of 104 atoms whose images lie 11.8 Å apart. There, at one mean-value k-point, away from Γ, VASP relaxed 18 defect structures with PBEsol, and then, with r²SCAN+rVV10, the best at each charge that the defect held. A relaxation stops, often at its first step in the second functional, once it is predicted to gain under 4 meV more in the first or 8 meV in the second, and that gain is counted. One that runs out of steps may have up to 50 meV left. The size correction (after Kumagai and Oba) uses a static permittivity of 7 to 22 by axis. Of three sites it is on the one that is lowest at a charge of 0, by 0.33 and 0.72 eV in PBEsol. Its other charges were started only there, and on another site its levels may differ.", "Only the nearest neighbours are listed, so longer bonds may be left out.", "The remaining notes are on the crystal's structure and ground state.", "The gap in r²SCAN+rVV10 is typically 20 to 30% too narrow, by our tests."], "caution": "Some of these results are doubtful; see the notes after them.", "values": {"host_band_gap_eV": 3.57, "stable_charges": null, "transition_levels": [{"charges": "+2/0", "above_valence_band_eV": 1.61, "below_conduction_band_eV": 1.96}, {"charges": "0/-2", "above_valence_band_eV": null, "below_conduction_band_eV": null}]}, "structure": {"cell": {"a": 9.327, "c": 14.463}, "sites": [["Te", "6c", 0, 0, 0.1817], ["Te", "18f", 0.0214, 0.2847, 0.5808], ["O", "18f", 0.0187, 0.1736, 0.2593], ["O", "18f", 0.0303, 0.7713, 0.5461], ["O", "18f", 0.0328, 0.1795, 0.9004]], "relaxed_in": "r²SCAN+rVV10", "starting_structure": "a measured one from the Crystallography Open Database"}, "ground_state": {"method": "r²SCAN+rVV10", "program": "our DFT code", "energy_above_hull_meV_per_atom": 0, "magnetic_order": "none"}, "notes_on_the_results": {"notes": ["VASP then ran HSE06 on five of the defect's structures and on the perfect cell, with the atoms held. Those are the states that were stable in r²SCAN or might become so, and the hybrid hasn't tested any other charge. The valence-band top is the perfect cell's highest level, moved by r²SCAN's step from its k-point to the true top, and the gap of 3.6 eV is HSE06's by our DFT code. These values leave out spin–orbit coupling, which hardly changes the ground state's gap.", "The study in r²SCAN has these doubts. At a charge of −2, but for the move of the conduction-band bottom to HSE06's, electrons are bound hardly more deeply than in the perfect crystal, if at all, and may lie on the host. So that charge isn't counted. A separate search, for the crystal's doping limits, found this defect lower, with a formation energy at the valence-band top of −2.03 eV at a charge of +2, though perhaps on another site. So a stable charge or a level may be missing or wrong here. Whether a charge more negative than 0 is stable isn't known, since that turns on an energy that this method can't give. The hybrid ran only on its structures, so a level beside a charge of −2 isn't settled here either.", "As the Fermi level rises through the gap, the defect's charge seems to go from +2 to 0, then −2. (+2/0) lies 1.61 eV above the valence-band top and 1.96 eV below the conduction-band bottom. It takes more than one electron at once (negative U), and there the charge +1 lies 0.18 eV higher. (0/−2) isn't settled, and came out 2.88 eV above the valence-band top and 0.69 eV below the conduction-band bottom. It takes more than one electron at once (negative U), and there the charge −1 lies 0.35 eV higher.", "Counting from the valence-band top, the study from r²SCAN+rVV10's energies, in the same gap, has (+2/0) at 1.59 eV; (0/−2) at 2.87 eV. Not all of that study's levels are settled.", "At a charge of 0, its 2 nearest Te (at first 1.90 to 2.03 Å away) move by up to 0.1 Å outwards and 0.2 Å inwards. At a charge of −2, one O atom nearby moves 1.0 Å, to lie between two empty sites, and then has 1 Te at 1.82 Å. At a charge of +2, its 2 nearest Te (at first 1.90 to 2.03 Å away) move about 0.35 Å outwards.", "HSE06 often makes so wide a gap too narrow, by a few tenths of an eV or, in the widest, by over 2 eV, so levels may lie further from one edge or both than is given, and one just inside the true gap may be missed."]}, "run_times": {"this_property": ["Our DFT code, r²SCAN single point (26 atoms, 32 k-points): 16 s on 4 vCPUs (Intel Xeon).", "Our DFT code, r²SCAN single point (26 atoms, 5×5×5 k-mesh): 8 s on 16 vCPUs (Intel Xeon).", "Our DFT code, r²SCAN single point with band energies, 3 runs (26 atoms, 32 k-points): from 12 s (bands at 15 k-points) to 16 s (bands at 48 k-points) on 16 vCPUs (AMD EPYC), summing to 43 s.", "Our DFT code, r²SCAN single point with band energies (26 atoms, 50 k-points, bands at 4 k-points): 10 s on 4 vCPUs (AMD EPYC).", "Our DFT code, HSE06 single point with band energies (26 atoms, 32 k-points, bands at 1 k-point): 55 s on 16 vCPUs (AMD EPYC).", "Our DFT code, r²SCAN DFPT Γ-point phonons, permittivity and Born charges with their ground state (26 atoms, 50 k-points, 72-point k-mesh for the field's response in a reduced basis): 12 min on 16 vCPUs (AMD EPYC).", "pydefect, finite-size charge corrections, 20 runs: 2 to 3 s each on 4 vCPUs (Intel Xeon), summing to 43 s.", "Its runs, timed or not, include those on the perfect crystal, and the semilocal search for the defect's structures."]}}